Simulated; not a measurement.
{"material": "amorphous Si₈₄Mg₁₆ oxynitride with 69% N", "nominal_atomic_percent": {"Mg": 6.76, "N": 39.86, "O": 17.91, "Si": 35.47}, "how_its_cells_were_made": "The learned potential PET-MAD-S 1.6 cooled 6 melts of about 100 atoms (starting temperature 3900 to 4100 K) at 85 to 91 K/ps, with its pressure corrected to DFT's, to 45% of their starting temperature, and then to 300 K in a few ps. VASP, in r²SCAN+rVV10 without spin, then relaxed each glass's atoms and volume at 0 K. Springs kept the hot anions from pairing. So fast a quench leaves more disorder than a real glass has, and the composition may really crystallise or unmix.", "cell": "Number 2 of 6. One cell's values scatter about the glass's.", "atoms_in_the_cell": {"Mg": 8, "N": 40, "O": 18, "Si": 35}, "structure": {"method": "A learned potential's quench, last relaxed in r²SCAN+rVV10 by our DFT code.", "cubic_cell_side_angstrom": 10.566, "positions_angstrom": {"Mg": [[8.67, 10.45, 10.44], [3.53, 7.03, 6.35], [10.54, 2.49, 7.7], [9.41, 2.43, 4.48], [9.66, 7.72, 1.22], [6.78, 4.39, 8.93], [8.54, 5.11, 3.97], [0.51, 6.0, 5.43]], "N": [[1.18, 4.48, 1.71], [4.67, 6.69, 0.5], [6.68, 2.65, 7.91], [1.48, 10.48, 5.71], [9.69, 0.22, 4.15], [6.67, 4.67, 0.81], [8.39, 3.28, 2.81], [5.82, 7.94, 8.72], [5.47, 6.49, 6.2], [1.51, 10.52, 0.17], [3.08, 8.69, 2.39], [10.34, 4.54, 7.08], [7.78, 2.35, 0.01], [7.65, 4.28, 5.8], [4.85, 4.84, 9.18], [6.67, 5.97, 3.72], [0.02, 4.13, 3.93], [1.04, 9.2, 8.82], [7.76, 6.0, 7.99], [5.23, 3.92, 5.46], [5.82, 2.36, 2.26], [1.91, 4.74, 9.36], [3.6, 8.77, 10.36], [7.33, 8.52, 6.9], [9.95, 1.16, 9.39], [6.97, 0.06, 9.23], [9.45, 9.72, 1.86], [3.84, 3.94, 0.97], [9.87, 9.12, 6.46], [7.93, 8.57, 4.14], [5.44, 8.42, 2.67], [1.51, 7.62, 6.33], [1.69, 1.37, 8.05], [3.39, 2.08, 5.87], [6.27, 1.54, 5.26], [1.07, 7.79, 0.94], [1.55, 6.48, 3.61], [10.42, 6.79, 8.52], [4.65, 0.2, 3.99], [9.08, 6.55, 5.6]], "O": [[3.42, 8.59, 4.93], [5.21, 1.99, 10.18], [7.59, 7.37, 1.72], [8.71, 6.3, 10.46], [2.78, 4.24, 4.27], [1.24, 0.9, 2.58], [8.44, 8.54, 9.33], [10.12, 2.63, 1.18], [9.79, 1.54, 6.24], [3.07, 4.78, 6.85], [3.37, 6.83, 8.39], [0.95, 8.95, 3.64], [3.59, 1.19, 1.58], [4.01, 10.52, 6.76], [1.86, 2.43, 0.2], [9.21, 5.49, 2.04], [9.9, 3.97, 9.53], [7.2, 0.32, 2.87]], "Si": [[4.58, 2.35, 1.07], [6.45, 7.11, 7.35], [1.54, 4.81, 3.34], [4.2, 9.2, 3.58], [8.79, 5.27, 6.69], [8.81, 6.97, 9.01], [4.98, 5.04, 0.31], [10.05, 3.9, 2.26], [1.8, 8.88, 5.21], [8.56, 8.19, 5.75], [4.65, 0.91, 5.57], [3.36, 5.12, 8.46], [0.31, 5.06, 8.65], [4.39, 7.53, 9.52], [6.51, 2.98, 6.26], [2.55, 0.85, 6.75], [0.17, 10.3, 2.87], [7.83, 5.84, 1.19], [6.01, 1.2, 3.53], [1.68, 7.72, 2.51], [7.04, 9.18, 8.5], [6.15, 5.32, 5.18], [10.31, 0.08, 5.79], [7.25, 3.06, 1.59], [2.16, 4.01, 0.43], [0.91, 0.38, 9.17], [8.43, 9.95, 3.27], [1.84, 8.89, 10.4], [4.28, 8.13, 1.33], [9.49, 2.51, 10.28], [6.6, 1.68, 9.32], [2.04, 1.14, 1.16], [0.46, 8.19, 7.57], [6.82, 7.56, 3.21], [3.57, 3.73, 5.59]]}}, "density": {"method": "The volume that VASP's r²SCAN+rVV10 gave after the learned potential's quench.", "known_error": "It was 4% from the measured density (root mean square) in 45 oxide glasses and dense films.", "g_per_cm3": 2.85}, "thermal_conductivity": {"method": "Calculated by the harmonic theory of Allen and Feldman, in r²SCAN+rVV10 without spin, by our plane-wave PAW DFT code. That relaxed the cell's atoms again at its volume, to 0.003 eV/Å, and found its force constants by perturbation theory, at 500 eV and Γ. They were interpolated to 4×4×4 wavevectors, with the long-ranged forces of the Born charges. A mode's diffusivity sums its couplings to the others by the heat flux, and we gave that sum's delta function a Gaussian's standard deviation of 1.7 meV, which is four spacings of the lower half of the modes. The modes have Bose–Einstein statistics, and the structure is frozen at every temperature. Anharmonicity, the long free paths of sound waves, any electrons' heat and a film's interfaces are left out.", "known_error": "It usually reads low, and it failed its check on films. For about 55 bulk oxide glasses at room temperature, it gave a median 0.8 of the measured value, and 0.65 to 1.1 for eight in ten. About a quarter of those were measured as diffusivities, which we multiplied by our own heat capacities. For 19 oxide and nitride films the median was 0.8 too, but that range was 0.5 to 1.6, and it predicted the changes between one laboratory's films no better than assuming none. In–Zn and In–Ga–Zn oxides read 0.45 to 0.75, and no oxide of Hf or Zr could be checked. Other temperatures are nearly unchecked, and the cold values can be much lower still, as Si₃N₄'s was at 100 K.", "cautions": ["Some of these results are doubtful; see the notes after them."], "at_300_k_w_per_m_k": 1.25, "along_x_y_and_z_at_300_k_w_per_m_k": [1.27, 1.24, 1.23], "by_temperature_w_per_m_k": {"100 K": 0.475, "150 K": 0.755, "200 K": 0.968, "250 K": 1.13, "300 K": 1.25, "400 K": 1.41, "500 K": 1.51, "600 K": 1.57}, "notes_on_the_results": {"cautions": ["In this cell, halving or doubling the Gaussian changes the value at 100 K by 12%."]}}, "dielectric_response": {"method": "Perturbation theory in r²SCAN+rVV10 by our DFT code, on a shifted 2×2×2 mesh, with the ions' part from the harmonic modes at Γ. One soft mode can dominate that part in a cell.", "known_error": "These weren't themselves checked against measurements. In 356 oxide cells both constants were a median 2% above those of a method in VASP, whose static constant erred by about 25% against measured oxides. That one was 1.6 to 1.8 times too high for five of nine films with much La or Zr, and only 0.4 to 0.6 of the four highest measured constants, those of Nb₂O₅, SrTa₂O₆, LaLuO₃ and a bismuth borate.", "electronic_dielectric_constant": 3.48, "static_dielectric_constant": 8.0, "mean_born_charges_e": {"Mg": 2.07, "N": -2.31, "O": -1.98, "Si": 3.18}}, "run_times": ["r²SCAN+rVV10 relaxation, perturbation theory with a field and Allen–Feldman sums in our DFT code (101 atoms): 355 s on 16 vCPUs (AMD EPYC)."]}